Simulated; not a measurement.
{"formula": "AgInS2", "space_group": "I-42d", "property": "an insulator's quasiparticle gap, as photoemission measures it", "method": {"name": "G₀W₀, starting from the crystal as relaxed in r²SCAN", "program": "dft", "settings": {"start": "r²SCAN"}, "as_run": ["G₀W₀ from r²SCAN, by the DFT code, on the structure that r²SCAN relaxed in the DFT code, with the screening's full dependence on frequency and without spin–orbit coupling or phonons."], "by_quantity": ["band gap, least direct gap: G₀W₀ from r²SCAN"], "in_general": "One step of many-body perturbation theory corrects a starting functional's band edges for screened exchange and correlation. Excitons, phonons and spin–orbit coupling, which usually lower absorption edges, are left out. Started from r²SCAN it averaged 0.1 eV above 24 simple solids' measured gaps, and started from HSE06 0.3, scattering by 0.2. Those tests extrapolated the basis, where this calculation takes the DFT code's correction for it, and their errors needn't hold where compact d or f levels form a band edge. The DFT code calculates the quasiparticle levels. Our own scripts extrapolate them in k-points, apply the DFT code's correction for the incomplete basis, interpolate the corrections onto the crystal's denser bands, and for heavy atoms may estimate spin–orbit coupling from its effect in r²SCAN."}, "notes": ["G₀W₀ from r²SCAN, by the DFT code, on the structure that r²SCAN relaxed in the DFT code, with the screening's full dependence on frequency and without spin–orbit coupling or phonons."], "caution": "Some of these results are doubtful; see the notes after them.", "structure": {"cell": {"a": 5.897, "c": 11.328}, "sites": [["Ag", "4a", 0, 0, 0], ["In", "4b", 0, 0, 0.5], ["S", "8d", 0.2618, 0.25, 0.125]], "relaxed_in": "r²SCAN", "starting_structure": "a measured one from the Crystallography Open Database"}, "values": {"band_gap_by_G₀W₀_from_r²SCAN_in_eV": 1.71, "least_direct_gap_by_G₀W₀_from_r²SCAN_in_eV": 1.71, "excess_of_the_least_direct_gap_over_the_band_gap_by_G₀W₀_from_r²SCAN_in_eV": 0}, "notes_on_the_results": {"notes": ["Band gap by G₀W₀: 1.71 eV, direct, at Γ.", "In r²SCAN, G₀W₀'s two edge states lie 0.82 eV apart. With bare exact exchange in place of r²SCAN's exchange and correlation they would lie 7.5 eV apart, so screening takes back 5.8 eV. The quasiparticles' weights Z are 0.74 at the top and 0.78 at the bottom.", "Convergence: 64 k-points, with the screening and the empty bands cut off at 100 eV, give an unconverged 1.28 eV between the final edge states. Extrapolating the mesh, from 32 and 64 points, changes that by +0.07 eV. The DFT code's own correction for the incomplete basis, taken from two further runs on that finer mesh, one without it and one with it and with the program's own choice of bands and screening cutoff, changes those states' separation by +0.37 eV. The numerical error is about ±0.26 eV, mostly from the basis. That error's share from the basis isn't measured for this crystal, but is taken as 40% of the correction, and at least 0.25 eV.", "The compact d levels of Ag converge very slowly with the basis in GW, so where they form a band edge, the gap rests on the DFT code's correction for that basis, and may be off by a few tenths of an eV. Spin–orbit coupling changes r²SCAN's gap by under 0.02 eV."], "on_the_method": {"caveats": ["The compact d levels of Ag converge very slowly with the basis in GW, so where they form a band edge, the gap rests on the DFT code's correction for that basis, and may be off by a few tenths of an eV.", "The numerical error is about ±0.26 eV, mostly from the basis. That error's share from the basis isn't measured for this crystal, but is taken as 40% of the correction, and at least 0.25 eV."], "uncertainty_of_the_calculation": {"band gap": "0.26 eV"}}}, "run_times": {"this_calculation": ["G₀W₀@r²SCAN quasiparticle energies with their ground state (8 atoms, 32 k-points, 491 bands, 100 eV screening cutoff): 66 s on 4 vCPUs (Intel Xeon).", "G₀W₀@r²SCAN quasiparticle energies with their ground state (8 atoms, 4×4×4 k-mesh, 491 bands, 100 eV screening cutoff): 15 s on 16 vCPUs (AMD EPYC).", "G₀W₀@r²SCAN quasiparticle energies without the basis correction, with their ground state (8 atoms, 4×4×4 k-mesh, 491 bands, 100 eV screening cutoff): 96 s on 4 vCPUs (Intel Xeon).", "G₀W₀@r²SCAN quasiparticle energies with the basis correction, with their ground state (8 atoms, 4×4×4 k-mesh, 294 bands, 100 eV screening cutoff): 69 s on 4 vCPUs (Intel Xeon).", "r²SCAN single point with band energies (8 atoms, 147 k-points, bands at 10 k-points): 13 s on 4 vCPUs (Intel Xeon).", "r²SCAN+SOC single point with band energies (8 atoms, 75 k-points, with a search for the band edges over many further k-points): 31 s on 16 vCPUs (Intel Xeon).", "Together these used 29 vCPU-minutes."]}}